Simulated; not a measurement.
{"formula": "Ca4Mg2Ag5", "space_group": "Ibam", "property": "plasma frequency and Fermi velocity", "method": {"name": "r²SCAN", "program": "The DFT code and BoltzTraP2 26.3.1", "known_error": "In our tests on 28 metals, its plasma frequencies missed the measured ones by 13% in the median and were mostly too high, most of all in the magnets Fe and FeSn, at 1.7 and 2.6 times the measured."}, "notes": ["BoltzTraP2 interpolated the bands from 4063 irreducible k-points. The sums over the Fermi surface are at 300 K, without spin–orbit coupling. The plasma frequency is Drude's, unscreened. All electrons are taken to have one mean free path λ, which isn't calculated. Correlations that make electrons heavier are left out."], "structure": {"cell": {"a": 9.206, "b": 19.616, "c": 5.844}, "sites": [["Ca", "8j", 0.1262, 0.1524, 0], ["Ca", "8j", 0.2371, 0.436, 0], ["Mg", "8g", 0, 0.3062, 0.25], ["Ag", "4a", 0, 0, 0.25], ["Ag", "8j", 0.0794, 0.5702, 0], ["Ag", "8j", 0.2035, 0.7825, 0]], "relaxed_in": "r²SCAN", "starting_structure": "a calculated one from the Alexandria database"}, "values": {"plasma_frequency_eV": 3.36, "rms_fermi_velocity_1e5_m_per_s": 4.45, "resistivity_times_mean_free_path_1e-16_ohm_m2": 21.3, "lowest_plasma_frequency_eV": 3.18, "highest_plasma_frequency_eV": 3.53, "resistivity_times_mean_free_path_along_best_axis_1e-16_ohm_m2": 19.8, "resistivity_times_mean_free_path_along_worst_axis_1e-16_ohm_m2": 23.8}, "ground_state": {"method": "r²SCAN", "program": "dft", "energy_above_hull_meV_per_atom": 52, "magnetic_order": "none"}, "notes_on_the_results": {"notes": ["The plasma frequency is 3.53 eV along b, 3.37 along c and 3.18 along a, with a root mean square of 3.36. On their own k-mesh, these sums have 0.52 states per eV and atom at the Fermi level.", "The resistivity times λ is 19.8 × 10⁻¹⁶ Ω m² along c, 20.8 along b and 23.8 along a, with a harmonic mean of 21.3."]}, "run_times": {"this_property": ["r²SCAN single point with band energies, 16 runs (22 atoms, 96 k-points): from 22 s (bands at 30 k-points) to 3.9 min (bands at 320 k-points) on 16 vCPUs (Intel Xeon), summing to 34 min.", "BoltzTraP2, band interpolation and Boltzmann transport, 5 runs (22 atoms, 8 bands): from 3 s (77 irreducible k-points) to 11 s (1,272 irreducible k-points) on 4 vCPUs, summing to 26 s.", "BoltzTraP2, band interpolation and Boltzmann transport (22 atoms, 8 bands, 4,063 irreducible k-points): 57 s on 32 vCPUs (AMD EPYC).", "Together these used 9.6 vCPU-hours."]}}